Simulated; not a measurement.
{"formula": "K2NaNiF6", "space_group": "I4/mmm", "property": "magnetic ordering temperature, exchange couplings and magnons", "method": {"name": "r²SCAN+U (U = 2.4 eV on Ni) fit to collinear orders' energies, with a classical Monte Carlo", "program": "The DFT code and UppASD 6.0.2", "known_error": "On oxides and fluorides with a U it was mostly too low, and came within a quarter of the measured ordering temperature for 7 of 9 in our first test but only 1 of 11 in a second, where it gave 0.1 to 2 times the measured one, and it was far too high for a ferromagnetic iodide."}, "notes": ["These values belong to the calculated collinear order, which may well not be the real one, and another order would have others.", "The couplings are from the energies of collinear orders, with the relaxed crystal held. 14 runs were made, in cells of up to 40 atoms. The k-meshes have 32 to 72 points.", "The model leaves out anisotropy, which can hold a collinear order against a small gain.", "The Curie–Weiss temperature is much rougher than an ordering temperature, and can have the wrong sign where couplings compete.", "A coupling's neighbours are the number of such pairs that an atom of its first site has, on average.", "With the same couplings, quantum spins S would have mean-field and Curie–Weiss temperatures (S + 1)/S times as large as these classical ones.", "With a U the couplings and magnons may still be too strong. Classical spins order too low, which can hide that in the temperature.", "The remaining notes are on the crystal's structure and ground state.", "In our tests on five chlorides and bromides, the gap in r²SCAN with a U was up to 1.5 eV too narrow. We have tested no fluoride, whose gap may be several eV too narrow.", "r²SCAN+U can choose the wrong magnetic order, or give one to a crystal that really has none.", "With a U, an order of the d orbitals can distort a crystal far more than it really does."], "caution": "Some of these results are doubtful; see the notes after them.", "structure": {"cell": {"a": 5.828, "c": 7.991}, "sites": [["K", "4d", 0, 0.5, 0.25], ["Na", "2a", 0, 0, 0], ["Ni", "2b", 0, 0, 0.5], ["F", "4e", 0, 0, 0.2771], ["F", "8h", 0.2675, 0.2675, 0]], "relaxed_in": "r²SCAN+U (U = 2.4 eV on Ni)", "starting_structure": "a calculated one from the Materials Project"}, "values": {"curie_temperature_K": null, "mean_field_temperature_K": null, "curie_weiss_temperature_K": 1.2, "model_keeps_the_order": false, "magnon_bandwidth_meV": null, "mean_spins_with_what_they_induce_μB": {"Ni": 1.0}, "chief_couplings": [{"pair": "Ni–Ni", "distance_Å": 5.74, "neighbours": 8, "J_meV": 0.13}, {"pair": "Ni–Ni", "distance_Å": 5.83, "neighbours": 4, "J_meV": -0.2}, {"pair": "Ni–Ni", "distance_Å": 8.24, "neighbours": 4, "J_meV": 0.0}]}, "ground_state": {"method": "r²SCAN+U", "program": "dft", "energy_above_hull_meV_per_atom": 0, "magnetic_order": "ferromagnetic", "kind_of_order_is_decided_in_this_method": false}, "notes_on_the_results": {"notes": ["They are fitted to E = −Σ J e·e over pairs of unit vectors, so a positive J favours parallel spins. There are 4 couplings, out to 8.2 Å, which take in those of longer bonds. Of the couplings, 1 is too small to tell from none, and taken as none. The fit misses the energies by 0.00 meV per spin, where those energies span 1.3 meV per spin. One of the orders lies 0.24 meV per spin below the calculated order.", "All of one atom's couplings add up to: Ni +0.31 meV.", "Cooled in UppASD, the model ends in a spiral or canted state, 0.24 meV per spin below this order. That gain is 61.4% of the cooled state's energy. In that state the Ni–Ni pairs at 5.74 Å that are parallel in this order have a mean cosine of 0.00, and the Ni–Ni pairs at 5.83 Å that are parallel in this order have a mean cosine of −1.00.", "In a classical Monte Carlo (UppASD) the cooled state orders at 1.2 K, against 3.1 K in mean field. Since that state isn't the collinear order that was calculated, neither of its temperatures is given as a value. In one direction its order has next to no stiffness, since its layers or chains are hardly coupled or since couplings cancel, and a lone layer or chain of such spins never quite orders. So the Monte Carlo's figure is only an estimate: the temperature at which the order spreads across the finite sample that was simulated, or across one of its layers. Whether and where the real crystal orders would depend on its anisotropy and on quantum fluctuations, which are left out.", "The remaining notes are on the crystal's structure and ground state.", "The crystal's relaxation began in space group Fm-3m with 10 atoms in the primitive cell, and didn't keep that symmetry.", "The magnetic order is undecided, since the lowest states are too close to rank with confidence.", "The gap depends on the order: in r²SCAN+U and on the same k-points, another state, with opposed spins and no net moment, has a gap that is 0.23 eV wider."]}, "run_times": {"this_property": ["r²SCAN+U single point, 10 runs (spin-polarised): from 11 s (20 atoms, 64 k-points) to 22 s (40 atoms, 32 k-points) on 16 vCPUs, summing to 2.9 min.", "r²SCAN+U single point, 4 runs (20 atoms, spin-polarised): from 20 s (64 k-points) to 39 s (72 k-points) on 4 vCPUs (AMD EPYC), summing to 1.8 min.", "UppASD, classical Heisenberg Monte Carlo temperature scan with the model's ground state (1 spin and 8 couplings per cell, supercells of some thousands of spins): 40 s on 16 vCPUs (AMD EPYC).", "Together these used 64 vCPU-minutes."]}}